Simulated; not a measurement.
{"formula": "Ag13Ga5", "space_group": "Pm", "property": "relaxed structure and formation energy", "method": {"name": "r²SCAN", "program": "dft", "known_error": "On alloys and other crystals with few anions or none in our tests, it missed measured formation enthalpies by 0.05 eV per atom and volumes by 1.5% on average. Its competing phases and elements may have used any of our builds. Put on one zero, their energies agreed within 0.13 meV per atom in nine of ten, but about one magnetic run in fifty ended in another state."}, "notes": ["A learned potential took the relaxation's first steps, and DFT finished it. No distortion of lower symmetry was looked for, except any that an order of spins or orbitals brings, so the crystal may be unstable against one.", "The hull is built from a list of measured and predicted phases of these elements, in the same method. Most of those were relaxed by a learned potential and then loosely by DFT, which in a few left the potential's cell as it was.", "In our tests the cohesive energies of 22 transition metals missed by 0.4 eV per atom on average, and a compound carries its elements' errors in proportion.", "The states at the Fermi level are averaged over about 0.1 eV.", "A label such as Ag1 counts that element's sites, in the structure's order.", "The formation energy is relative to fcc Ag and α-Ga."], "values": {"formation_energy_eV_per_atom": -0.011, "energy_above_hull_meV_per_atom": 2, "cohesive_energy_eV_per_atom": 2.87, "band_gap_eV": 0.0, "states_at_fermi_level_per_eV_per_atom": 0.23, "unenhanced_sommerfeld_coefficient_mJ_per_K2_per_mol_of_atoms": 0.55, "density_g_per_cm3": 9.59, "volume_Å3_per_atom": 16.84, "magnetic_order": "none", "dimensions_of_bonding": 3, "is_polar": true, "nearest_neighbours_Å": {"Ag–Ga": 2.69, "Ag–Ag": 2.76}, "neighbours": {"Ag1, Ag5 and Ag6": "4 Ga at 2.69 to 2.78 Å and 8 Ag at 2.90 to 2.99 Å [anticuboctahedron]", "Ag2, Ag3 and Ag4": "3 Ga at 2.69 to 2.75 Å and 9 Ag at 2.76 to 3.06 Å [anticuboctahedron]", "Ag7": "11 Ag at 2.76 to 2.92 Å", "Ag8, Ag10 and Ag12": "5 Ga at 2.81 to 2.89 Å and 8 Ag at 2.90 to 2.99 Å", "Ag9, Ag11 and Ag13": "3 Ga at 2.78 to 2.85 Å and 10 Ag at 2.90 to 3.06 Å", "Ga1, Ga2 and Ga3": "9 Ag at 2.69 to 2.89 Å and 2 Ga at 2.90 Å", "Ga4 and Ga5": "9 Ag at 2.74 to 2.85 Å and 2 Ga at 2.90 Å"}, "lowest_mixture_of_other_formulas": [{"formula": "Ag3Ga", "space_group": "R3", "share_of_atoms": 0.963, "formation_energy_eV_per_atom": -0.014, "structure_is_by_analogy": true}, {"formula": "Ga", "share_of_atoms": 0.037}], "energy_above_that_mixture_meV_per_atom": 2}, "structure": {"cell": {"a": 7.781, "b": 2.905, "c": 13.411, "beta": 90.04}, "sites": [["Ag", "1a", 0, 0, 0], ["Ag", "1a", 0.0057, 0, 0.7004], ["Ag", "1a", 0.0522, 0, 0.3446], ["Ag", "1a", 0.4976, 0, 0.499], ["Ag", "1a", 0.5013, 0, 0.1941], ["Ag", "1a", 0.5448, 0, 0.849], ["Ag", "1a", 0.8507, 0, 0.5146], ["Ag", "1b", 0.1695, 0.5, 0.1646], ["Ag", "1b", 0.1722, 0.5, 0.5304], ["Ag", "1b", 0.2142, 0.5, 0.8501], ["Ag", "1b", 0.6643, 0.5, 0.6692], ["Ag", "1b", 0.6684, 0.5, 0.029], ["Ag", "1b", 0.7116, 0.5, 0.3441], ["Ga", "1a", 0.3487, 0, 0.0145], ["Ga", "1a", 0.3501, 0, 0.6809], ["Ga", "1a", 0.8502, 0, 0.1821], ["Ga", "1b", 0.3523, 0.5, 0.3479], ["Ga", "1b", 0.8482, 0.5, 0.847]], "relaxed_in": "r²SCAN", "before_relaxation": {"source": "a calculated one from the Alexandria database", "space_group": "Pm", "cell": {"a": 7.854, "b": 2.915, "c": 13.713, "beta": 90.27}, "sites": [["Ag", "1a", 0, 0, 0], ["Ag", "1a", 0.0034, 0, 0.6991], ["Ag", "1a", 0.0503, 0, 0.3449], ["Ag", "1a", 0.4945, 0, 0.4988], ["Ag", "1a", 0.5019, 0, 0.1931], ["Ag", "1a", 0.543, 0, 0.8484], ["Ag", "1a", 0.8481, 0, 0.5138], ["Ag", "1b", 0.1699, 0.5, 0.1651], ["Ag", "1b", 0.1697, 0.5, 0.5296], ["Ag", "1b", 0.2115, 0.5, 0.8497], ["Ag", "1b", 0.664, 0.5, 0.6686], ["Ag", "1b", 0.6684, 0.5, 0.028], ["Ag", "1b", 0.7106, 0.5, 0.3437], ["Ga", "1a", 0.3491, 0, 0.014], ["Ga", "1a", 0.3487, 0, 0.6808], ["Ga", "1a", 0.8508, 0, 0.1818], ["Ga", "1b", 0.3523, 0.5, 0.3465], ["Ga", "1b", 0.8473, 0.5, 0.8463]]}}, "notes_on_the_results": {"notes": ["No other structure of this formula was found to lie lower.", "No lower state came from starting with parallel spins."]}, "run_times": {"relaxation_and_ground_state": ["The learned potential PET-MAD, first guess at the structure, which DFT may not use (18 atoms): 9 s on 4 vCPUs (Intel Xeon).", "r²SCAN single point (18 atoms, 36 k-points, spin-polarised): 64 s on 4 vCPUs (Intel Xeon).", "r²SCAN single point, 4 runs (18 atoms): from 12 s (108 k-points, light settings) to 21 s (300 k-points) on 16 vCPUs (AMD EPYC), summing to 63 s.", "r²SCAN relaxation, 2 runs (18 atoms): 28 s (140 k-points, 5 steps) and 58 s (300 k-points, 4 steps) on 16 vCPUs.", "r²SCAN single point with band energies (18 atoms, 160 k-points, bands at 222 k-points): 39 s on 16 vCPUs (AMD EPYC).", "Together these used 55 vCPU-minutes."]}}